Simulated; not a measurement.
{"material": "amorphous Sb₇Ge₅Se₈₈", "family": "selector and phase-change alloys", "design": {"base": "Se", "second": "Sb", "second_percent": 7, "third": "Ge", "third_percent": 5, "fourth": null, "fourth_percent": 0}, "nominal_atomic_percent": {"Ge": 5.0, "Sb": 7.0, "Se": 88.0}, "method": "One cell of this glass, which learned potentials quenched from the melt and DFT then relaxed. One cell's values scatter about the glass's. The melts were cooled under a load, which was chosen to bring six trial glasses near their measured densities. So fast a quench leaves more disorder than a real glass has, and the composition may really crystallise or unmix. VASP then calculated the cells in r²SCAN+rVV10 at one k-point, without spin. A cell counts as relaxed if no force is over 0.15 eV/Å. A learned potential proposes how the ions follow a strain or a field, and directions in which it slides are pinned. That can leave one cell's modulus a fifth too high. The moduli are Voigt's averages, an upper bound. Neighbours are counted within 0.4 Å of the sum of their covalent radii but not across four-membered rings, and their means are over the atoms. The mean bond length averages each kind of bond's median. The formation energy is from the elements' crystals and molecules, whose runs had their own cutoff and k-meshes, with no correction. The electrons' responses are plain r²SCAN's. The spectrum is of independent electrons on a finer mesh, with the empty bands raised by HSE06's shift. Tauc's line is fitted where α is 100,000 to 400,000 per cm. The index is at 1550 nm, from that spectrum alone. The index leaves out the defects' absorption, below the Tauc gap or under 0.25 eV in r²SCAN. A nearly gapless cell's index can be a fifth from the others'.", "check_against_measurements": {"summary": "Against measurements on chalcogenide films and glasses, this method's mean error, and its root-mean-square error in a change, were: density 3% low and 4% (32 cases, and 1 with no value); Young's modulus 14% low and 20% (32 cases); index 7% high and 11% (18 cases); dielectric constant κ 4% high and 24% (8 cases, and 2 with no value); Tauc gap 22% low and 29% (27 cases). Over amorphous materials of all sorts, they were 1% high and 2% for 50 bond lengths, and 1% high and 13% for 53 coordination numbers. Between like materials the Tauc gap did no better than predicting no change. There were too few cases to judge dielectric constant κ. No formation energy or thermal conductivity was compared.", "properties": {"density": {"bar": "met", "least_change_taken_as_resolved": "10%"}, "Young's modulus": {"bar": "missed, with an error in a change of 20%, against a bar of 13% and 44% for predicting no change", "least_change_taken_as_resolved": "22%"}, "refractive index": {"bar": "missed, with an error in a change of 11%, against a bar of 3.5% and 22% for predicting no change", "least_change_taken_as_resolved": "13%"}, "mean bond length": {"bar": "missed, with an error in a change of 2.7% among films, against a bar of 2% and 22% for predicting no change", "least_change_taken_as_resolved": "4%"}, "mean coordination number": {"bar": "missed, with an error in a change of 13% (15% among films), against a bar of 10% and 69% for predicting no change", "least_change_taken_as_resolved": "17%"}}, "failed": {"Tauc gap, between like materials": "an error in a change of 29%, against a bar of 9% and 24% for predicting no change"}}, "atoms_in_the_cell": {"Ge": 5, "Sb": 8, "Se": 90}, "density_g_per_cm3": 4.377, "youngs_modulus_gpa": 13.643, "mean_coordination": 2.233, "mean_bond_length_angstrom": 2.43, "formation_energy_ev_per_atom": 0.009, "bulk_modulus_gpa": 11.761, "shear_modulus_gpa": 5.221, "failures": [], "structure_from_the_learned_potential": {"cubic_cell_side_angstrom": 14.696, "positions_angstrom": {"Ge": [[5.059, 6.756, 6.259], [8.663, 10.616, 8.151], [10.904, 12.508, 10.56], [0.241, 4.323, 4.732], [2.927, 3.52, 6.898]], "Sb": [[13.616, 9.84, 2.49], [14.224, 6.615, 13.472], [2.81, 6.958, 9.197], [8.464, 2.818, 13.665], [10.068, 7.496, 9.227], [6.618, 14.445, 0.951], [10.697, 14.155, 7.264], [12.726, 0.302, 12.586]], "Se": [[10.129, 2.099, 2.39], [11.532, 3.979, 12.67], [4.737, 13.818, 6.695], [9.099, 9.282, 12.012], [13.118, 3.429, 2.224], [14.308, 13.024, 11.944], [0.979, 6.066, 3.312], [13.688, 1.838, 7.483], [2.425, 2.059, 8.746], [14.513, 10.548, 7.228], [4.43, 11.338, 1.353], [1.374, 8.867, 10.254], [12.94, 0.198, 0.505], [1.23, 12.527, 3.419], [11.356, 9.64, 12.863], [1.015, 0.533, 7.724], [6.462, 2.261, 5.933], [12.149, 5.306, 7.49], [11.01, 10.109, 2.257], [9.538, 1.86, 10.155], [7.803, 5.679, 4.253], [1.582, 1.828, 0.963], [7.436, 7.108, 6.112], [10.666, 13.427, 12.731], [6.839, 8.671, 0.124], [1.145, 5.11, 6.771], [8.649, 12.444, 9.718], [6.768, 0.275, 7.1], [6.648, 0.002, 11.614], [1.902, 8.831, 0.459], [0.046, 5.059, 1.387], [5.116, 3.286, 1.243], [7.336, 12.292, 14.462], [4.129, 13.65, 1.563], [4.132, 8.574, 7.332], [9.055, 0.67, 3.892], [3.061, 13.771, 12.942], [5.91, 10.849, 3.016], [13.888, 11.291, 0.279], [13.711, 12.078, 3.899], [12.304, 7.984, 4.923], [3.363, 8.093, 13.299], [0.563, 14.476, 0.707], [4.846, 4.718, 7.608], [1.031, 2.144, 4.18], [2.409, 2.465, 13.459], [9.698, 0.935, 0.382], [3.499, 4.253, 14.437], [9.911, 1.91, 7.849], [14.165, 5.499, 10.09], [3.484, 11.491, 12.673], [10.237, 4.598, 14.539], [4.277, 6.269, 4.039], [1.486, 10.737, 8.841], [13.172, 7.421, 6.991], [5.909, 1.219, 13.53], [6.803, 1.317, 3.778], [1.497, 14.22, 11.234], [0.992, 9.487, 5.447], [7.236, 11.161, 6.338], [12.32, 13.861, 9.242], [12.592, 4.288, 4.357], [2.517, 11.117, 4.972], [7.935, 11.904, 2.048], [8.82, 12.022, 4.884], [5.621, 5.095, 11.205], [4.833, 7.294, 10.881], [5.554, 11.358, 11.539], [10.586, 8.368, 0.688], [0.277, 9.673, 13.672], [8.088, 7.533, 13.087], [11.99, 10.395, 10.655], [5.002, 7.23, 14.693], [12.851, 7.106, 11.311], [4.912, 11.175, 9.312], [9.874, 5.875, 7.16], [12.691, 0.508, 5.865], [7.168, 4.249, 0.717], [1.504, 5.525, 11.244], [12.596, 7.025, 0.903], [10.911, 10.387, 7.445], [3.982, 13.352, 8.807], [7.198, 1.919, 10.375], [9.274, 5.602, 10.868], [7.7, 8.607, 8.982], [6.27, 6.844, 2.944], [13.729, 3.927, 13.406], [3.29, 2.412, 4.826], [7.345, 5.023, 9.622], [10.584, 9.978, 5.093]]}}, "structure_relaxed_by_dft": {"cubic_cell_side_angstrom": 14.742, "positions_angstrom": {"Ge": [[5.04, 6.283, 6.52], [8.68, 10.761, 8.092], [10.681, 12.657, 10.474], [0.4, 4.357, 4.452], [2.857, 3.262, 6.825]], "Sb": [[13.86, 10.001, 2.786], [14.299, 7.482, 13.597], [2.97, 6.686, 9.597], [8.573, 2.79, 13.604], [10.221, 7.648, 9.092], [6.702, 14.378, 0.837], [10.467, 14.545, 7.262], [12.793, 0.073, 12.43]], "Se": [[10.214, 2.193, 2.347], [11.824, 3.411, 12.481], [4.714, 13.865, 6.728], [8.962, 9.44, 12.207], [13.118, 3.602, 2.05], [14.278, 12.747, 11.744], [1.216, 5.951, 2.855], [13.618, 1.975, 7.474], [2.189, 1.982, 8.743], [0.206, 10.875, 7.579], [4.463, 11.387, 1.356], [1.071, 8.385, 10.219], [13.004, 0.221, 0.342], [1.248, 12.911, 3.489], [11.248, 9.888, 12.895], [0.715, 0.448, 7.831], [6.393, 2.175, 5.696], [12.578, 5.686, 7.216], [11.261, 10.498, 2.374], [9.421, 1.931, 10.27], [7.655, 5.489, 4.317], [1.613, 1.787, 0.962], [7.361, 6.833, 6.255], [10.552, 13.514, 12.685], [6.791, 8.616, 0.289], [1.382, 5.123, 6.477], [8.433, 12.562, 9.683], [6.653, 0.46, 7.237], [6.394, 0.063, 11.517], [1.837, 8.863, 0.682], [0.024, 5.074, 1.003], [5.367, 3.234, 1.227], [7.316, 12.207, 14.341], [4.203, 13.711, 1.609], [3.969, 8.062, 7.662], [9.275, 0.641, 3.827], [2.938, 13.456, 12.976], [6.013, 10.81, 2.923], [13.883, 11.495, 0.399], [13.88, 12.266, 4.164], [12.512, 8.368, 4.757], [3.234, 7.954, 13.528], [0.567, 14.487, 0.599], [4.844, 4.219, 7.747], [0.877, 2.037, 4.16], [2.61, 2.391, 13.552], [9.847, 1.006, 0.338], [3.704, 4.193, 14.498], [9.834, 2.257, 8.006], [13.779, 5.496, 10.511], [3.604, 11.236, 12.584], [10.518, 4.634, 14.016], [4.134, 5.943, 4.331], [1.604, 10.546, 9.409], [13.501, 7.853, 6.813], [5.908, 1.2, 13.559], [6.959, 0.997, 3.699], [1.475, 13.989, 11.212], [1.417, 9.957, 5.735], [7.281, 11.124, 6.21], [12.114, 14.06, 9.199], [12.791, 4.586, 4.163], [2.751, 11.655, 5.014], [8.044, 11.739, 1.819], [8.851, 12.192, 4.847], [5.823, 5.146, 11.413], [4.897, 7.339, 11.303], [5.698, 11.349, 11.491], [10.757, 8.835, 0.758], [0.514, 10.135, 13.858], [8.135, 7.588, 13.282], [11.669, 10.487, 10.522], [4.923, 7.229, 0.284], [12.536, 7.296, 11.664], [5.12, 11.096, 9.247], [10.253, 6.051, 6.98], [12.458, 0.816, 5.839], [7.391, 4.262, 0.663], [0.534, 4.702, 12.045], [12.633, 7.35, 0.896], [10.969, 10.657, 7.502], [3.987, 13.198, 8.79], [7.05, 2.022, 10.418], [9.432, 5.797, 10.785], [7.831, 8.677, 8.914], [6.048, 6.681, 3.135], [13.889, 3.105, 13.464], [3.16, 2.077, 4.774], [7.415, 5.186, 9.706], [10.664, 10.438, 5.021]]}}, "run_times": ["melt and quench on a learned NEP in LAMMPS, and an anneal on PET-MAD-S 1.6, 6 runs (97 to 104 atoms): 882 to 1,382 s each on 4 vCPUs (AMD EPYC).", "r²SCAN+rVV10 relaxation in VASP, 6 runs (97 to 104 atoms): 542 to 2,393 s each on 16 vCPUs (AMD EPYC, Intel Xeon).", "r²SCAN response to a field in VASP, 4 runs (97 to 104 atoms): 2,072 to 5,077 s each on 16 vCPUs (AMD EPYC, Intel Xeon).", "r²SCAN+rVV10 force constants in VASP, 4 runs (97 to 104 atoms): 434 to 971 s each on 16 vCPUs (AMD EPYC, Intel Xeon).", "r²SCAN+rVV10 elastic constants in VASP, 6 runs (97 to 104 atoms): 544 to 1,499 s each on 16 vCPUs (AMD EPYC).", "HSE06 levels in VASP, 4 runs (97 to 104 atoms): 163 to 305 s each on 16 vCPUs (AMD EPYC, Intel Xeon).", "r²SCAN optical spectrum in VASP, 4 runs (97 to 104 atoms): 658 to 879 s each on 16 vCPUs (AMD EPYC)."]}